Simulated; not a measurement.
{"formula": "KLiPtBr6", "space_group": "P312", "property": "spin–orbit splittings at the band edges", "method": {"name": "r²SCAN with spin–orbit coupling", "program": "dft", "known_error": "In our tests on 11 semiconductors with no atom heavier than tellurium, r²SCAN's split-off energies were typically 5% under the measured ones (in Carrier and Wei, arXiv:cond-mat/0403409), while its gaps are usually too narrow, and its spin splittings have had only one test against measurement (Sakano et al., arXiv:1205.3005)."}, "notes": ["The bands, and so the gap, were made self-consistent with spin–orbit coupling, with no atom moved.", "Coordinates of k are in the reciprocal axes of the conventional cell.", "The remaining notes are on the crystal's structure and ground state.", "In our tests on compounds of Rh, Ir, Pd, Pt or Au with oxygen or a halogen, the gap in r²SCAN+rVV10 was typically 30 to 50% narrower than HSE06's, which may itself be too wide.", "With spin–orbit coupling a gap in r²SCAN+rVV10 is usually too narrow, so it needn't be nearer the real one than the gap without."], "structure": {"cell": {"a": 6.677, "c": 7.104}, "sites": [["K", "1a", 0, 0, 0], ["Li", "1d", "1/3", "2/3", 0.5], ["Pt", "1f", "2/3", "1/3", 0.5], ["Br", "6l", 0.3746, 0.0208, 0.7029]], "relaxed_in": "r²SCAN+rVV10", "starting_structure": "a calculated one from the Alexandria database"}, "values": {"r²SCAN_gap_without_the_coupling_eV": 1.83, "r²SCAN_gap_with_the_coupling_eV": 1.7, "valence_top_at": "K", "conduction_bottom_at": "near k = (0.67, −0.33, 0.29)", "valence_spin_splitting_meV": 180, "conduction_spin_splitting_meV": 30}, "ground_state": {"method": "r²SCAN+rVV10", "program": "dft", "energy_above_hull_meV_per_atom": 69, "magnetic_order": "none"}, "notes_on_the_results": {"notes": ["Without the coupling, neither edge is a threefold level that lies clear of the other bands, so no split-off energy is given.", "Spins at the valence edge: the band's two branches lie 180 meV apart, with their spins along [0 0 1]. The edge is a valley away from the k-points at which time reversal makes them meet, so it has no linear coefficient. Of such points the band comes nearest to the edge at M, 95 meV lower, near which its branches part by 2αk, with α of 0.36 eV Å roughly along [0 1 0], 0.07 along [2 1 0], and next to nothing at right angles to both.", "Spins at the conduction edge: the band's two branches lie 30 meV apart, with their spins along [0 0 1]. The edge is a valley away from the k-points at which time reversal makes them meet, so it has no linear coefficient. Of such points the band comes nearest to the edge at L, 55 meV higher, near which its branches part by 2αk, with α of 0.07 eV Å roughly along [0 3 1] and under 0.05 across it."]}, "run_times": {"this_property": ["r²SCAN single point, 2 runs (9 atoms): 12 s (4×4×4 k-mesh) and 17 s (150 k-points) on 4 vCPUs (Intel Xeon).", "r²SCAN single point with band energies, 2 runs (9 atoms, 4×4×4 k-mesh): 19 s (bands at 25 k-points) and 21 s (bands at 36 k-points) on 4 vCPUs (Intel Xeon).", "r²SCAN+SOC single point with band energies (9 atoms, 4×4×4 k-mesh, with a search for the band edges over many further k-points): 17 s on 16 vCPUs (Intel Xeon).", "Together these used 9.1 vCPU-minutes."]}}